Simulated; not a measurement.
{"formula": "Ta3N5", "space_group": "Cmcm", "property": "an insulator's quasiparticle gap, with spin–orbit coupling", "method": {"name": "G₀W₀ with spin–orbit coupling, starting from the crystal as relaxed in r²SCAN", "program": "dft", "run_in": "G₀W₀ with spin–orbit coupling", "as_run": ["G₀W₀ from r²SCAN, by the DFT code, on the structure that r²SCAN relaxed in the DFT code, with the screening's full dependence on frequency and without phonons. Each band edge is then moved as spin–orbit coupling moves it in r²SCAN."], "by_quantity": ["band gap, least direct gap: G₀W₀ from r²SCAN, plus r²SCAN's shift by spin–orbit coupling"], "in_general": "One step of many-body perturbation theory corrects the band edges, usually r²SCAN's. With elements beyond Ni, each then moves as spin–orbit coupling moves it in r²SCAN. Excitons and phonons are left out. On 23 heavy-atom crystals it missed measured gaps by 0.2 eV on average and 0.9 at worst, mostly too wide. Beyond those, CsF's was 0.8 too narrow. Copper's filled d levels make gaps about 1 eV too narrow, probably partly because our basis is incomplete. The DFT code calculates the quasiparticle levels, and r²SCAN's with and without the coupling. Our own scripts extrapolate the first in plane waves and k-points, interpolate them onto the crystal's denser bands, and add the coupling's effect.", "caveats": ["No parameter was fitted to measurement, but r²SCAN is G₀W₀'s usual start here because it came nearest to measured gaps in tests, which may have included this crystal."]}, "notes": ["G₀W₀ from r²SCAN, by the DFT code, on the structure that r²SCAN relaxed in the DFT code, with the screening's full dependence on frequency and without phonons. Each band edge is then moved as spin–orbit coupling moves it in r²SCAN."], "caution": "Some of these results are doubtful; see the notes after them.", "values": {"band_gap_by_G₀W₀_plus_r²SCAN's_shift_by_spin–orbit_coupling_in_eV": 2.2, "least_direct_gap_by_G₀W₀_plus_r²SCAN's_shift_by_spin–orbit_coupling_in_eV": 2.45, "excess_of_the_least_direct_gap_over_the_band_gap_by_G₀W₀_plus_r²SCAN's_shift_by_spin–orbit_coupling_in_eV": 0.24}, "structure": {"cell": {"a": 3.873, "b": 10.261, "c": 10.296}, "sites": [["Ta", "4c", 0, 0.1968, 0.25], ["Ta", "8f", 0, 0.1333, 0.56], ["N", "4c", 0, 0.763, 0.25], ["N", "8f", 0, 0.047, 0.1188], ["N", "8f", 0, 0.3079, 0.0741]], "relaxed_in": "r²SCAN", "starting_structure": "a measured one from the Crystallography Open Database"}, "notes_on_the_results": {"notes": ["Band gap in G₀W₀, with spin–orbit coupling: 2.20 eV, indirect, from a point near k = (0.28, 0, 0) to the zone-boundary point k = (0, 1, 0). The least direct gap is 2.45 eV, at a point near k = (0, 0.5, 0). Here k is in the reciprocal axes of the conventional cell. Without the coupling the band gap is 2.19 eV. The steps and the error that follow are of that gap.", "In r²SCAN, G₀W₀'s two edge states lie 1.60 eV apart. With bare exact exchange in place of r²SCAN's exchange and correlation they would lie 9.3 eV apart, so screening takes back 7.1 eV. The quasiparticles' weights Z are 0.76 at the top and 0.79 at the bottom.", "Convergence: 24 k-points, with the screening and the empty bands cut off at 100 eV, give an unconverged 1.85 eV. Extrapolating the mesh, from 12 and 24 points, changes that by +0.02 eV. Extrapolating the basis, by runs with harder PAW files and cutoffs of up to 260 eV on a coarser mesh, and by a remainder that is fitted to higher cutoffs in small cells, changes it by +0.32 eV. An edge lies between the mesh's points, where the correction is interpolated. The numerical error is about ±0.07 eV, mostly from the basis."], "on_the_method": {"caveats": ["An edge lies between the mesh's points, where the correction is interpolated. The numerical error is about ±0.07 eV, mostly from the basis."], "uncertainty_of_the_calculation": {"band gap": "0.07 eV"}}}, "run_times": {"this_calculation": ["G₀W₀@r²SCAN quasiparticle energies with their ground state, 5 runs (16 atoms): from 34 s (4 k-points, 528 bands, 100 eV screening cutoff) to 9.3 min (24 k-points, 528 bands, 100 eV screening cutoff) on 4 vCPUs (AMD EPYC), summing to 19 min.", "G₀W₀@r²SCAN quasiparticle energies with their ground state (16 atoms, 4 k-points, 2,053 bands, 260 eV screening cutoff): 11 min on 16 vCPUs (Intel Xeon).", "r²SCAN single point with band energies, 2 runs (16 atoms, 48 k-points): 6 s (bands at 2 k-points) and 10 s (bands at 9 k-points) on 4 vCPUs (AMD EPYC).", "r²SCAN+SOC single point with band energies (16 atoms, 48 k-points, with a search for the band edges over many further k-points): 3.1 min on 16 vCPUs (Intel Xeon).", "Together these used 4.9 vCPU-hours."]}}